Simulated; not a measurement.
{"material": "R-3c GaF₃(01-12) on C2/c Ta₂O₅(111)", "family": "junctions of semiconductors and insulators", "design": {"substrate": "Ta2O5", "film": "GaF3", "fit": 1}, "method": "One abrupt interface between two stoichiometric slabs in vacuum, at 0 K, with the film strained to the substrate. Indices are on the axes of each space group's standard setting. Each crystal was relaxed beforehand in r²SCAN+rVV10 in VASP. The learned potential PET-MAD ranked its faces and endings, and with D3 chose the arrangement, and but for magnetic metals and some other magnets set the film's thinning and inner displacements and each slab's far face, which DFT holds as they are. r²SCAN+rVV10 in our DFT code (PAW, 480 eV, dipole correction) relaxed up to 6 Å on each side of the interface, and the same atoms of each slab alone, for up to three pairs of endings. The values are those of the pair with the highest work of separation less the cost of its two cuts, which is the potential's less what the bare slabs gain in DFT. Band edges are those of the unstrained bulk crystals in HSE06, plus any spin–orbit shift from r²SCAN in VASP, lined up by the atoms' potentials in each slab's middle, and followed to the interface along any field there.", "check_against_measurements": {"summary": "The valence offsets were compared with published measurements on 103 pairs, whatever face was measured, and the conduction offsets on 40, many of them derived from measured gaps. They were 0.91 and 0.93 eV off (root mean square). Half of the valence offsets were within 0.38 eV, but 19 missed by over 1 eV, and the worst by 3.9 eV. Sorted afterwards, those with a face that is said to be made neutral by a partly filled plane, or with a warning of a field, did no better than predicting no change, and those with a gap of over 6 eV were about 1.2 eV off. The work and the dipole are unchecked. About a fifth of the library was added after this comparison: most of its magnets, ordered alloys and semimetals, every crystal of over 24 atoms, and those with Pr, Nd or a noble gas.", "properties": {"valence offset": {"bar": "missed, with a mean error in a change of 0.92 eV, against a bar of 0.35 and 1.76 for predicting no change", "least_change_taken_as_resolved": "0.95 eV"}, "conduction offset": {"bar": "missed, with a mean error in a change of 0.70 eV, against a bar of 0.35 and 1.42 for predicting no change", "least_change_taken_as_resolved": "0.95 eV"}}}, "known_limit": "Our DFT code often warns that a k-mesh, which is shifted off Γ, lacks the crystal's symmetry. For 107 bulk crystals with that warning, the HSE06 gaps were within 0.1 eV of VASP's. Its effect on the slabs is untested.", "warnings": ["This is the B form of Ta₂O₅, which is made under pressure, and not the form of usual films.", "Nothing tests how far the two crystals would react in time, or whether this interface could be grown. Other faces, endings or oxygen contents can give very different values."], "caution": "Some of these results are doubtful; see the notes after them.", "substrate": {"formula": "Ta2O5", "space_group": "C2/c", "lattice_lengths_A": [12.798, 4.838, 5.511], "face": "(111)", "cells_in_the_ending": 1, "outer_planes_before_relaxing": "O₂, Ta₂O₂ at 0.8 Å, O₂ at 1.3 Å, Ta₂O₂ at 1.9 Å", "on_the_relaxed_bare_face": "each element's outermost atom lies at a depth of 0.0 Å for O and 0.8 Å for Ta", "hse06_gap_eV": 4.69, "r2scan_rvv10_gap_without_spin_orbit_coupling_eV": 3.68, "spin_orbit_coupling_included": true, "bare_ionisation_energy_eV": 8.27, "bare_electron_affinity_eV": 3.59}, "film": {"formula": "GaF3", "space_group": "R-3c", "lattice_lengths_A": [4.829, 4.829, 13.186], "face": "(01-12)", "cells_in_the_ending": 1, "outer_planes_before_relaxing": "F, F₂ at 1.3 Å, Ga₂ at 1.8 Å, F₂ at 2.2 Å (the cut goes through a plane of F₂, and leaves it partly filled, with F)", "on_the_relaxed_bare_face": "each element's outermost atom lies at a depth of 0.0 Å for F and 1.6 Å for Ga", "note": "The lattice lengths are the unstrained crystal's, and the bare levels the strained film's.", "hse06_gap_eV": 7.76, "r2scan_rvv10_gap_without_spin_orbit_coupling_eV": 6.19, "spin_orbit_coupling_included": true, "bare_ionisation_energy_eV": 13.14, "bare_electron_affinity_eV": 5.38}, "fit": "2 cells of GaF₃(01-12) on 1 of Ta₂O₅(111), with [2-201] along [1-10], in 50.1 Å² and 180 atoms; the film is strained by +3.4% and −3.7% in the plane and +0.5% along its normal", "values": {"valence_offset_eV": -3.11, "conduction_offset_eV": -0.03, "work_of_separation_J_per_m2": 1.11, "shortest_distance_across_A": 1.83, "interface_dipole_eV": 1.76, "alignment": "between types I and II, as the two conduction edges are nearly level"}, "standard_errors": {}, "definitions": {"valence_offset_eV": "The film's valence edge less the substrate's.", "conduction_offset_eV": "The film's conduction edge less the substrate's.", "work_of_separation_J_per_m2": "The energy to part the interface into two relaxed slabs, with the film still strained.", "shortest_distance_across_A": "The shortest distance between an atom of the substrate and one of the film.", "interface_dipole_eV": "How far joining raises the film's levels against the substrate's, from where a common vacuum level puts them."}, "search": ["the learned potential PET-MAD, with D3's dispersion, relaxed 32 placings, and has a work of separation of 1.10 J/m² for this one", "Ta₂O₅ ends, before relaxing and in one cell of its face, in O₂, Ta₂O₂ at 0.8 Å, O₂ at 1.3 Å, Ta₂O₂ at 1.9 Å", "GaF₃ ends, before relaxing and in one cell of its face, in F, F₂ at 1.3 Å, Ga₂ at 1.8 Å, F₂ at 2.2 Å (the cut goes through a plane of F₂, and leaves it partly filled, with F)"], "other_endings": [], "bonding": "shortest distance across 1.83 Å (Ga–O, the film's atom first); contacts within 1.17 times their covalent radii and 0.7 Å of both atoms' shortest: Ga–O 2.0 per nm² at 1.83 Å, F–Ta 4.0 per nm² at 2.05–2.13 Å", "structure": {"cell_A": [[6.841, 0.0, 0.0], [-0.434, 7.32, 0.0], [0.0, 0.0, 56.0]], "symbols": "O O O Ta O Ta O O Ta O Ta O O O O O O Ta O Ta O O Ta O Ta O O O O O O Ta O Ta O O Ta O Ta O O O O O O Ta O Ta O O Ta O Ta O O O O O O Ta O Ta O O Ta O Ta O O O O O O Ta O Ta O O Ta O Ta O O O F F F Ga Ga F F F F F F Ga Ga F F F F F F Ga Ga F F F F F F Ga Ga F F F F F F Ga Ga F F F F F F Ga Ga F F F F F F Ga Ga F F F F F F Ga Ga F F F F F F Ga Ga F F F F F F Ga Ga F F F F F F Ga Ga F F F F F F Ga Ga F F F", "substrate_atoms": 84, "positions_from_the_learned_potential_A": [[-0.03, 6.26, 7.37], [2.84, 6.93, 7.51], [1.91, 4.12, 7.99], [0.03, 4.46, 8.18], [4.9, 4.38, 8.15], [0.15, 0.58, 8.33], [-0.09, 2.36, 7.8], [3.64, 2.03, 8.82], [3.43, 3.82, 9.16], [5.51, 0.1, 9.27], [3.55, 0.09, 9.16], [1.54, 0.64, 9.55], [0.15, 4.94, 9.9], [2.74, 5.66, 10.07], [1.96, 3.2, 10.72], [4.52, 3.85, 10.86], [3.56, 0.96, 11.33], [1.61, 1.49, 11.59], [6.51, 1.55, 11.56], [1.42, 5.09, 11.57], [1.0, 6.84, 11.92], [4.97, 6.3, 12.14], [5.09, 0.75, 12.56], [-0.04, 4.29, 12.53], [4.9, 4.38, 12.58], [2.85, 4.94, 12.88], [1.89, 2.04, 13.29], [4.46, 2.63, 13.42], [3.68, 0.18, 14.05], [6.25, 0.76, 14.18], [4.85, 5.19, 14.6], [2.82, 5.73, 14.86], [0.91, 5.82, 14.88], [3.06, 2.04, 14.89], [2.72, 3.8, 15.32], [-0.15, 3.23, 15.46], [6.36, 4.99, 15.88], [1.66, 1.21, 15.9], [6.59, 1.3, 15.91], [4.56, 1.84, 16.18], [3.17, 6.27, 16.59], [5.74, 6.85, 16.72], [4.96, 4.4, 17.35], [0.68, 4.99, 17.48], [6.56, 2.09, 17.9], [4.53, 2.63, 18.16], [2.62, 2.73, 18.18], [4.33, 6.26, 18.19], [4.43, 0.71, 18.62], [1.56, 0.13, 18.76], [1.23, 1.89, 19.18], [2.94, 5.43, 19.2], [1.03, 5.53, 19.21], [5.84, 6.07, 19.48], [4.88, 3.17, 19.9], [0.61, 3.76, 20.02], [6.67, 1.3, 20.65], [2.4, 1.89, 20.78], [1.0, 6.32, 21.2], [5.83, 6.86, 21.5], [3.91, 6.94, 21.46], [6.04, 3.17, 21.54], [5.72, 4.94, 21.93], [2.83, 4.38, 22.07], [2.52, 6.14, 22.49], [4.6, 2.4, 22.53], [2.67, 2.45, 22.49], [0.7, 3.0, 22.82], [6.65, 0.09, 23.2], [2.34, 0.7, 23.3], [1.16, 5.51, 24.08], [3.77, 6.24, 24.01], [2.72, 3.31, 24.52], [0.71, 3.8, 25.02], [5.68, 3.92, 24.81], [0.96, 0.08, 24.86], [0.67, 1.89, 25.25], [4.63, 1.49, 25.55], [4.16, 3.28, 25.69], [5.97, 6.69, 25.84], [3.96, 6.82, 25.75], [2.06, 7.17, 25.98], [0.85, 4.04, 26.85], [3.88, 5.04, 26.48], [5.73, 5.97, 48.63], [1.39, 0.2, 47.32], [3.12, 6.12, 47.59], [4.93, 5.78, 47.08], [5.13, 2.19, 46.77], [5.54, 0.38, 46.66], [3.43, 1.68, 46.28], [1.94, 6.45, 45.08], [4.37, 5.59, 45.23], [4.64, 0.61, 43.81], [6.43, 6.6, 43.92], [4.92, 2.46, 43.36], [4.71, 6.11, 43.42], [2.03, 0.66, 42.97], [3.01, 5.68, 42.85], [5.05, 6.69, 41.61], [4.36, 2.13, 41.62], [4.18, 4.52, 40.28], [2.75, 6.83, 40.38], [4.46, 6.38, 39.84], [4.68, 2.71, 39.84], [5.19, 0.91, 39.42], [2.97, 2.27, 39.3], [1.38, 6.95, 38.06], [3.89, 6.05, 38.07], [4.15, 1.11, 36.73], [5.92, 7.08, 36.83], [4.43, 2.97, 36.3], [4.21, 6.63, 36.29], [4.72, 4.83, 35.87], [2.5, 6.19, 35.75], [4.54, 7.2, 34.52], [3.85, 2.64, 34.53], [3.68, 5.03, 33.18], [2.68, 0.02, 33.28], [3.97, 6.87, 32.8], [4.16, 3.21, 32.79], [4.7, 1.4, 32.35], [5.68, 6.43, 32.19], [1.41, 0.19, 31.03], [3.34, 6.52, 31.06], [3.69, 1.59, 29.74], [5.97, 0.29, 29.87], [3.98, 3.41, 29.28], [3.79, 7.09, 29.37], [4.28, 5.27, 29.03], [2.06, 6.79, 28.68], [4.76, 0.21, 27.7], [2.53, 2.31, 48.63], [4.59, 3.86, 47.32], [-0.08, 2.46, 47.59], [1.73, 2.12, 47.08], [1.49, 5.85, 46.77], [1.9, 4.04, 46.66], [-0.2, 5.34, 46.28], [5.57, 2.79, 45.08], [1.16, 1.93, 45.23], [1.0, 4.27, 43.81], [3.22, 2.94, 43.92], [1.28, 6.12, 43.36], [1.51, 2.45, 43.42], [5.23, 4.32, 42.97], [6.64, 2.02, 42.85], [1.85, 3.03, 41.61], [0.72, 5.79, 41.62], [0.98, 0.86, 40.28], [6.39, 3.17, 40.38], [1.26, 2.72, 39.84], [1.04, 6.37, 39.84], [1.56, 4.57, 39.42], [6.17, 5.93, 39.3], [5.01, 3.29, 38.06], [0.68, 2.39, 38.07], [0.51, 4.77, 36.73], [2.72, 3.42, 36.83], [0.79, 6.63, 36.3], [1.01, 2.97, 36.29], [1.52, 1.17, 35.87], [6.14, 2.53, 35.75], [1.34, 3.54, 34.52], [0.21, 6.3, 34.53], [0.47, 1.36, 33.18], [5.88, 3.68, 33.28], [0.73, 3.24, 32.66], [0.53, 6.89, 32.8], [1.06, 5.11, 32.31], [2.47, 2.77, 32.17], [4.54, 3.74, 31.01], [0.25, 3.06, 30.8], [0.03, 5.44, 29.14], [2.2, 3.94, 29.5], [0.41, 7.27, 29.32], [0.59, 3.61, 28.67], [0.96, 1.64, 28.53], [5.66, 3.1, 28.49], [3.42, 2.79, 27.52]], "relaxed_positions_A": [[-0.03, 6.26, 7.37], [2.84, 6.93, 7.51], [1.91, 4.12, 7.99], [0.03, 4.46, 8.18], [4.9, 4.38, 8.15], [0.15, 0.58, 8.33], [-0.09, 2.36, 7.8], [3.64, 2.03, 8.82], [3.43, 3.82, 9.16], [5.51, 0.1, 9.27], [3.55, 0.09, 9.16], [1.54, 0.64, 9.55], [0.15, 4.94, 9.9], [2.74, 5.66, 10.07], [1.96, 3.2, 10.72], [4.52, 3.85, 10.86], [3.56, 0.96, 11.33], [1.61, 1.49, 11.59], [6.51, 1.55, 11.56], [1.42, 5.09, 11.57], [1.0, 6.84, 11.92], [4.97, 6.3, 12.14], [5.09, 0.75, 12.56], [-0.04, 4.29, 12.53], [4.9, 4.38, 12.58], [2.85, 4.94, 12.88], [1.89, 2.04, 13.29], [4.46, 2.63, 13.42], [3.68, 0.18, 14.05], [6.25, 0.76, 14.18], [4.85, 5.19, 14.6], [2.82, 5.73, 14.86], [0.91, 5.82, 14.88], [3.06, 2.04, 14.89], [2.72, 3.8, 15.32], [-0.15, 3.23, 15.46], [6.36, 4.99, 15.88], [1.66, 1.21, 15.9], [6.59, 1.3, 15.91], [4.56, 1.84, 16.18], [3.17, 6.27, 16.59], [5.74, 6.85, 16.72], [4.96, 4.4, 17.35], [0.68, 4.99, 17.48], [6.56, 2.09, 17.9], [4.53, 2.63, 18.16], [2.62, 2.73, 18.18], [4.33, 6.26, 18.19], [4.43, 0.71, 18.62], [1.56, 0.13, 18.76], [1.23, 1.89, 19.18], [2.94, 5.43, 19.2], [1.03, 5.53, 19.21], [5.84, 6.07, 19.48], [4.88, 3.17, 19.9], [0.61, 3.76, 20.02], [6.67, 1.3, 20.65], [2.4, 1.89, 20.78], [1.0, 6.32, 21.2], [5.82, 6.86, 21.48], [3.9, 6.95, 21.46], [6.03, 3.17, 21.52], [5.71, 4.93, 21.92], [2.83, 4.38, 22.08], [2.52, 6.15, 22.48], [4.62, 2.38, 22.52], [2.69, 2.44, 22.48], [0.7, 3.0, 22.83], [6.64, 0.06, 23.19], [2.34, 0.7, 23.3], [1.15, 5.5, 24.04], [3.76, 6.24, 24.02], [2.71, 3.3, 24.51], [0.68, 3.78, 24.91], [5.65, 3.91, 24.77], [0.95, 0.07, 24.85], [0.65, 1.88, 25.23], [4.61, 1.49, 25.59], [4.14, 3.29, 25.69], [5.97, 6.69, 25.84], [3.95, 6.81, 25.75], [2.05, 7.15, 25.99], [0.85, 4.05, 26.76], [3.9, 5.03, 26.51], [5.72, 5.95, 48.69], [1.37, 0.18, 47.38], [3.11, 6.09, 47.65], [4.92, 5.76, 47.14], [5.12, 2.16, 46.83], [5.53, 0.36, 46.72], [3.42, 1.66, 46.34], [1.92, 6.43, 45.14], [4.35, 5.57, 45.29], [4.62, 0.59, 43.87], [6.41, 6.57, 43.98], [4.91, 2.44, 43.42], [4.69, 6.09, 43.48], [2.01, 0.63, 43.03], [2.99, 5.65, 42.91], [5.03, 6.67, 41.67], [4.34, 2.11, 41.68], [4.17, 4.49, 40.34], [2.74, 6.8, 40.44], [4.45, 6.35, 39.9], [4.67, 2.69, 39.9], [5.18, 0.89, 39.48], [2.96, 2.25, 39.36], [1.36, 6.92, 38.12], [3.87, 6.03, 38.13], [4.13, 1.09, 36.79], [5.91, 7.06, 36.89], [4.41, 2.95, 36.36], [4.2, 6.6, 36.36], [4.71, 4.8, 35.93], [2.49, 6.16, 35.81], [4.53, 7.18, 34.58], [3.84, 2.62, 34.59], [3.66, 5.0, 33.24], [2.67, -0.01, 33.34], [3.95, 6.85, 32.85], [4.16, 3.18, 32.83], [4.69, 1.37, 32.41], [5.66, 6.4, 32.26], [1.39, 0.15, 31.06], [3.33, 6.53, 31.1], [3.69, 1.59, 29.78], [5.95, 0.26, 29.92], [3.95, 3.41, 29.3], [3.77, 7.09, 29.4], [4.22, 5.26, 29.07], [2.05, 6.81, 28.71], [4.77, 0.19, 27.73], [2.52, 2.29, 48.69], [4.58, 3.84, 47.38], [-0.09, 2.43, 47.65], [1.72, 2.1, 47.14], [1.48, 5.82, 46.83], [1.89, 4.02, 46.72], [-0.22, 5.32, 46.34], [5.56, 2.77, 45.14], [1.15, 1.91, 45.29], [0.99, 4.25, 43.87], [3.21, 2.91, 43.98], [1.27, 6.1, 43.42], [1.49, 2.43, 43.48], [5.21, 4.29, 43.03], [6.63, 1.99, 42.91], [1.83, 3.01, 41.67], [0.7, 5.77, 41.68], [0.96, 0.83, 40.34], [6.38, 3.14, 40.44], [1.25, 2.69, 39.9], [1.03, 6.35, 39.9], [1.54, 4.55, 39.48], [6.16, 5.91, 39.36], [5.0, 3.26, 38.12], [0.67, 2.37, 38.13], [0.49, 4.75, 36.79], [2.7, 3.4, 36.89], [0.78, 6.61, 36.36], [0.99, 2.94, 36.36], [1.5, 1.14, 35.93], [6.12, 2.5, 35.81], [1.32, 3.52, 34.58], [0.2, 6.28, 34.59], [0.46, 1.34, 33.24], [5.87, 3.65, 33.34], [0.72, 3.21, 32.7], [0.52, 6.87, 32.84], [1.06, 5.1, 32.39], [2.47, 2.74, 32.26], [4.49, 3.73, 31.05], [0.21, 2.98, 30.96], [0.03, 5.45, 29.07], [2.14, 3.87, 29.51], [0.39, 7.29, 29.33], [0.6, 3.64, 28.52], [0.92, 1.64, 28.53], [5.67, 3.12, 28.55], [3.42, 2.8, 27.55]], "largest_force_eV_per_A": 0.116}, "notes_on_the_results": {"warnings": ["GaF₃'s bare levels, and so the dipole, are those of its partly filled plane, and may be far from a real surface's. So may the line-up, where the crystals hardly bond.", "The joined cell has rearranged, moving an atom of F in GaF₃ by 2.3 Å, and another search could end elsewhere.", "The calculated cell of GaF₃ differs in shape from its measured one by over 5%, so the fit and the strains may not be the real crystal's."]}, "run_times": ["structure search with the learned potential PET-MAD and D3 (180 atoms): 714 s on 16 vCPUs (AMD EPYC).", "r²SCAN+rVV10 potentials and edges of a bulk crystal in our DFT code, 2 runs (8 to 14 atoms): 7 to 9 s each on 16 vCPUs (AMD EPYC, Intel Xeon).", "HSE06 band edges of a bulk crystal in our DFT code, 2 runs (8 to 14 atoms): 10 to 15 s each on 16 vCPUs (AMD EPYC, Intel Xeon).", "r²SCAN+rVV10 relaxation of a slab in our DFT code, 3 runs (84 to 180 atoms): 71 to 704 s each on 16 vCPUs (AMD EPYC, Intel Xeon).", "r²SCAN+rVV10 single point of a slab in our DFT code, 3 runs (84 to 180 atoms): 86 to 176 s each on 16 vCPUs (AMD EPYC, Intel Xeon)."]}